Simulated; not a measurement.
{"material": "MgAu2Ga", "space_group": "P6_3/mmc (194)", "method": "Plane-wave PAW DFT in our DFT code, on a perfect, fully ordered crystal, which may really be disordered, or stable only at another pressure or temperature. The main method, r²SCAN, relaxed it at 0 K within its space group, and searched its primitive cell for a lower electronic or magnetic state. Its Fermi surface is in r²SCAN, PBEsol, LAK (the meta-GGA of Lebeda, Aschebrock and Kümmel), HSE06 and r²SCAN with spin–orbit coupling, all from that structure and any moments, with no further search. Spin–orbit coupling is left out unless it's named. The interpolated bands were cut into sheets at a row of energies, for a thermal mean at 295 K, and Chambers's formula was summed over the electrons' semiclassical orbits on them, without magnetic breakdown. Except in any section on phonons, the scattering isn't calculated. Every state is assumed to have either the same mean free path λ or the same relaxation time, whose size then cancels from the weak-field Hall coefficient. In r²SCAN, PBEsol, HSE06 and r²SCAN with spin–orbit coupling the sheets are the program's coarser ones, since the run with the usual ones failed. The Hall tensors for assumed scattering in r²SCAN, PBEsol, HSE06 and r²SCAN with spin–orbit coupling, at 295 K, and any bands' parts of them, come instead from further runs, in which our own code summed the weak-field limit of Chambers's formula over the sheets' triangles, with no orbits. Those sheets were cut at the usual accuracy, though in r²SCAN, PBEsol and r²SCAN with spin–orbit coupling without the program's optional refinement.", "definitions": "The Hall tensor R is that of E = (R B) × J, and is negative for electrons. Its mean is a third of its trace. The Hall density is 1/|eR|, from that mean, and counts the carriers only for a single round pocket. ρλ is the resistivity times an equal path, and its mean is that of the mean conductivity. The Hall mobility is the size of the mean R over the mean resistivity, so in an anisotropic metal it mixes directions. It's left out where the anisotropy is extreme, or puts it above the mobility for every choice of axes. The ballistic conductance is per area of the named plane. x lies along a, y in the plane of a and b, and z at right angles to both.", "tests": "Our tests, as shares of a Hall tensor's largest component (or of 0.5e-10 m³/C, if that is more), for assumed scattering: in the main method, finer meshes and sheets moved about 4,000 metals' tensors at 0 K by a median 0.3%, about one in 100 by over 10%, and the worst by 56%. Our own sum over the triangles stands in for the orbits where the usual sheets failed, where ρλ differs over tenfold between directions, or where the tensors at 0 and 295 K lie very far apart. In PBEsol, VASP with BoltzTraP2 repeated 131 cells of up to 8 atoms within a median 2.5% for equal paths and 5% for equal times, though a tenth were over about 20% off, and the worst 73%. The finer settings moved the mean transverse magnetoresistance at 100 T nm by a median 0.3% of itself and up to 20%, where it's over 0.001%. HSE06's k-mesh is twice as coarse as the others', and neither it nor the phonons' meshes were tested.", "lab_check": "Our Hall coefficients missed their lab check, which was fixed beforehand for equal paths. In 15 nonmagnetic compounds at room temperature, two of them silicides and none an aluminide, the main method's differed from the measured ones by a median 59%, with one sign wrong, and 5 of 14 elements' signs were wrong too. For equal times the compounds' differed by 57%, with no sign wrong. With the phonons' own scattering they differed by 39%, with no sign wrong, in the 14 that gave a value. Most of the measurements are of films or were read off figures, and three doubtful ones were left out. Other studies of three of our worst misses, which we looked for only afterwards, differ from those used by up to tenfold and lie nearer to ours, so these figures may overstate our errors up to twofold.", "doubts": ["Some of these results are doubtful; see the notes after them."], "with_the_phonons'_scattering": "Its phonons weren't calculated, so its stability is unchecked too.", "Hall_coefficient_at_295_K_for_assumed_scattering_1e-10_m3_C": {"r²SCAN": {"equal_mean_free_paths": {"field along a": 4.14, "field along c": 0.875, "mean": 3.05}, "equal_relaxation_times": {"field along a": 3.04, "field along c": 0.081, "mean": 2.05}}, "PBEsol": {"equal_mean_free_paths": {"field along a": 3.74, "field along c": 0.534, "mean": 2.67}, "equal_relaxation_times": {"field along a": 2.69, "field along c": -0.167, "mean": 1.74}}, "LAK": {"equal_mean_free_paths": {"field along a": 4.33, "field along c": 1.11, "mean": 3.26}, "equal_relaxation_times": {"field along a": 3.22, "field along c": 0.403, "mean": 2.28}}, "HSE06": {"equal_mean_free_paths": {"field along a": 3.85, "field along c": 0.765, "mean": 2.82}, "equal_relaxation_times": {"field along a": 2.88, "field along c": 0.134, "mean": 1.96}}, "r²SCAN with spin–orbit coupling": {"equal_mean_free_paths": {"field along a": 4.21, "field along c": 1.14, "mean": 3.19}, "equal_relaxation_times": {"field along a": 2.82, "field along c": 0.576, "mean": 2.07}}}, "its_mean_for_equal_paths": {"sign": "All 5 methods with a value have it positive, though they share that assumption.", "range_across_methods_1e-10_m3_C": 0.59, "as_percent_of_their_mean_size": 20.0}, "from_that_mean": {"r²SCAN": {"sign": "as of holes", "Hall_density_1e22_per_cm3": 2.04, "Hall_density_per_atom": 0.37, "Hall_mobility_for_each_nm_of_path_cm2_V_s": 2.17}, "PBEsol": {"sign": "as of holes", "Hall_density_1e22_per_cm3": 2.34, "Hall_density_per_atom": 0.422, "Hall_mobility_for_each_nm_of_path_cm2_V_s": 1.91}, "LAK": {"sign": "as of holes", "Hall_density_1e22_per_cm3": 1.92, "Hall_density_per_atom": 0.346, "Hall_mobility_for_each_nm_of_path_cm2_V_s": 2.3}, "HSE06": {"sign": "as of holes", "Hall_density_1e22_per_cm3": 2.21, "Hall_density_per_atom": 0.4, "Hall_mobility_for_each_nm_of_path_cm2_V_s": 2.02}, "r²SCAN with spin–orbit coupling": {"sign": "as of holes", "Hall_density_1e22_per_cm3": 1.96, "Hall_density_per_atom": 0.354, "Hall_mobility_for_each_nm_of_path_cm2_V_s": 2.16}}, "by_band_in_r²SCAN_for_equal_paths": {"about": "The bands near the Fermi level, upwards in energy, but for those with next to no part. Two that a screw axis sticks together on a face of the zone count as one.", "bands": [{"percent_of_the_conductivity": 3.3, "part_of_the_mean_Hall_coefficient_1e-10_m3_C": 0.64}, {"percent_of_the_conductivity": 30.1, "part_of_the_mean_Hall_coefficient_1e-10_m3_C": 0.981}, {"percent_of_the_conductivity": 66.3, "part_of_the_mean_Hall_coefficient_1e-10_m3_C": 1.57}, {"percent_of_the_conductivity": 0.3, "part_of_the_mean_Hall_coefficient_1e-10_m3_C": -0.143}]}, "magnetoresistance": {"about": "The rise of the resistivity in a field, in % and to no finer than 0.001, for equal paths. It depends only on the field times the path. A mean is over fields and currents along x, y and z. These values have no lab check.", "transverse_mean": {"r²SCAN": {"100 T nm": 1.8, "1000 T nm": 41.0}, "PBEsol": {"100 T nm": 1.9, "1000 T nm": 42.0}, "LAK": {"100 T nm": 1.8, "1000 T nm": 40.0}, "HSE06": {"100 T nm": 1.8, "1000 T nm": 42.0}, "r²SCAN with spin–orbit coupling": {"100 T nm": 1.6, "1000 T nm": 46.0}}, "longitudinal_mean": {"r²SCAN": {"100 T nm": 0.74, "1000 T nm": 14.0}, "PBEsol": {"100 T nm": 0.71, "1000 T nm": 13.0}, "LAK": {"100 T nm": 0.74, "1000 T nm": 14.0}, "HSE06": {"100 T nm": 0.7, "1000 T nm": 13.0}, "r²SCAN with spin–orbit coupling": {"100 T nm": 0.48, "1000 T nm": 10.0}}, "in_r²SCAN_at_100_T_nm": {"field along x": {"current along x": 0.55, "current along y": 0.9, "current along z": 2.0}, "field along y": {"current along x": 0.9, "current along y": 0.55, "current along z": 2.0}, "field along z": {"current along x": 2.4, "current along y": 2.4, "current along z": 1.1}}}, "Fermi_surface": {"r²SCAN": {"rho_lambda_1e-16_ohm_m2": {"along a": 11.4, "along c": 26.2, "mean": 14.1}, "mean_speed_1e5_m_s": 12.2, "ballistic_conductance_1e15_S_m2": {"(0001)": 0.357, "(10-10)": 0.611, "(11-20)": 0.583, "(10-11)": 0.584}}, "PBEsol": {"rho_lambda_1e-16_ohm_m2": {"along a": 11.3, "along c": 26.7, "mean": 14.0}, "mean_speed_1e5_m_s": 11.5, "ballistic_conductance_1e15_S_m2": {"(0001)": 0.355, "(10-10)": 0.618, "(11-20)": 0.591, "(10-11)": 0.589}}, "LAK": {"rho_lambda_1e-16_ohm_m2": {"along a": 11.5, "along c": 25.9, "mean": 14.2}, "mean_speed_1e5_m_s": 12.5, "ballistic_conductance_1e15_S_m2": {"(0001)": 0.359, "(10-10)": 0.606, "(11-20)": 0.577, "(10-11)": 0.58}}, "HSE06": {"rho_lambda_1e-16_ohm_m2": {"along a": 11.4, "along c": 25.6, "mean": 14.0}, "mean_speed_1e5_m_s": 13.4, "ballistic_conductance_1e15_S_m2": {"(0001)": 0.362, "(10-10)": 0.613, "(11-20)": 0.584, "(10-11)": 0.588}}, "r²SCAN with spin–orbit coupling": {"rho_lambda_1e-16_ohm_m2": {"along a": 11.9, "along c": 27.6, "mean": 14.7}, "mean_speed_1e5_m_s": 11.5, "ballistic_conductance_1e15_S_m2": {"(0001)": 0.344, "(10-10)": 0.585, "(11-20)": 0.562, "(10-11)": 0.558}}}, "at_0_K": {"Hall_coefficient_1e-10_m3_C": {"r²SCAN": {"equal_mean_free_paths": {"field along a": 4.18, "field along c": 0.888, "mean": 3.08}, "equal_relaxation_times": {"field along a": 3.07, "field along c": 0.08, "mean": 2.07}}}, "largest_change_of_a_component_with_finer_meshes_and_sheets_in_r²SCAN": {"equal_mean_free_paths": {"1e-10_m3_C": 0.003, "percent_of_the_largest_component": 0.1}, "equal_relaxation_times": {"1e-10_m3_C": 0.003, "percent_of_the_largest_component": 0.1}}}, "copper_calculated_likewise": {"Hall_coefficient_at_295_K_1e-10_m3_C": {"with_the_phonons'_scattering": {"r²SCAN": -0.399, "PBEsol": -0.389, "RPBE": -0.477}, "equal_mean_free_paths": {"r²SCAN": -0.357, "PBEsol": -0.358, "LAK": -0.35, "HSE06": -0.375}, "equal_relaxation_times": {"r²SCAN": -0.452, "PBEsol": -0.453, "LAK": -0.444, "HSE06": -0.472}}, "transverse_magnetoresistance_at_100_T_nm_percent": {"r²SCAN": 0.027, "PBEsol": 0.027, "LAK": 0.027, "HSE06": 0.028}}, "structure_in_r²SCAN": {"conventional_cell": {"lengths_A": [4.3851, 4.3851, 8.687], "angles_deg": [90.0, 90.0, 120.0]}, "primitive_vectors_A": [[4.3851, 0.0, 0.0], [-2.1926, 3.7976, 0.0], [0.0, 0.0, 8.687]], "fractional_sites": [["Mg", 0.3333, 0.6667, 0.25], ["Mg", 0.6667, 0.3333, 0.75], ["Au", 0.3333, 0.6667, 0.5901], ["Au", 0.6667, 0.3333, 0.0901], ["Au", 0.6667, 0.3333, 0.4099], ["Au", 0.3333, 0.6667, 0.9099], ["Ga", 0.0, 0.0, 0.0], ["Ga", 0.0, 0.0, 0.5]]}, "notes_on_the_results": {"doubts": ["In HSE06 the program warned of a possible lower state, with a gap or unpaired spins, though true metals can get that warning too. None was searched for.", "In r²SCAN its ρλ differs 2.3-fold between directions, so a polycrystal's Hall coefficient can lie far from this mean."]}, "run_times": ["r²SCAN relaxation of the crystal, with a search for lower electronic states, in our DFT code (8 atoms): 56 s on 32 vCPUs (Intel Xeon).", "r²SCAN Fermi sheets at 295 K, with their orbits in a magnetic field, in our DFT code, in which at least one calculation stopped for want of memory: 46 s on 16 vCPUs (AMD EPYC 9755).", "r²SCAN Fermi sheets at 295 K, with their orbits in a magnetic field, in our DFT code (8 atoms): 44 s on 16 vCPUs (Intel Xeon).", "r²SCAN Fermi sheets at 0 K, with their orbits in a magnetic field, in our DFT code, 2 runs (8 atoms): 31 to 49 s each on 16 vCPUs (AMD EPYC, AMD EPYC 9755).", "PBEsol Fermi sheets at 295 K, with their orbits in a magnetic field, in our DFT code, in which at least one calculation stopped for want of memory: 43 s on 16 vCPUs (AMD EPYC).", "PBEsol Fermi sheets at 295 K, with their orbits in a magnetic field, in our DFT code (8 atoms): 42 s on 16 vCPUs (Intel Xeon).", "LAK Fermi sheets at 295 K, with their orbits in a magnetic field, in our DFT code (8 atoms): 205 s on 16 vCPUs (Intel Xeon).", "HSE06 Fermi sheets at 295 K, with their orbits in a magnetic field, in our DFT code, in which at least one calculation stopped for want of memory: 139 s on 16 vCPUs (Intel Xeon).", "HSE06 Fermi sheets at 295 K, with their orbits in a magnetic field, in our DFT code (8 atoms): 34 s on 16 vCPUs (AMD EPYC).", "r²SCAN with spin–orbit coupling Fermi sheets at 295 K, with their orbits in a magnetic field, in our DFT code, in which at least one calculation stopped for want of memory: 75 s on 16 vCPUs (AMD EPYC).", "r²SCAN with spin–orbit coupling Fermi sheets at 295 K, with their orbits in a magnetic field, in our DFT code (8 atoms): 76 s on 16 vCPUs (Intel Xeon).", "r²SCAN Fermi sheets at 295 K, for the sum over their triangles, in our DFT code (8 atoms): 67 s on 16 vCPUs (Intel Xeon).", "PBEsol Fermi sheets at 295 K, for the sum over their triangles, in our DFT code (8 atoms): 63 s on 16 vCPUs (AMD EPYC).", "HSE06 Fermi sheets at 295 K, for the sum over their triangles, in our DFT code (8 atoms): 664 s on 16 vCPUs (Intel Xeon).", "r²SCAN with spin–orbit coupling Fermi sheets at 295 K, for the sum over their triangles, in our DFT code (8 atoms): 91 s on 16 vCPUs (Intel Xeon)."]}